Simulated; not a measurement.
{"formula": "Ba3NiGe2O8", "space_group": "P-3m1", "property": "altermagnetism and spin splitting", "method": {"name": "r²SCAN+U (U = 2.4 eV on Ni)", "program": "dft", "known_error": "Its classing of a given order agreed with a second analysis for all 137 antiferromagnets in our tests, so it is as sure as the calculated order and structure."}, "notes": ["These values belong to the calculated collinear order, which may well not be the real one, and another order would have others.", "The remaining notes are on the crystal's structure and ground state.", "In our tests on oxides of divalent Mn or Ni, the gap in r²SCAN with a U was mostly too narrow, by up to 1.8 eV.", "r²SCAN+U can choose the wrong magnetic order, or give one to a crystal that really has none."], "values": {"is_altermagnet": false, "largest_spin_moment_within_a_sphere_μB": 1.75}, "structure": {"cell": {"a": 5.706, "c": 7.383}, "sites": [["Ba", "1a", 0, 0, 0], ["Ba", "2d", "1/3", "2/3", 0.3414], ["Ni", "1b", 0, 0, 0.5], ["Ge", "2d", "1/3", "2/3", 0.7726], ["O", "2d", "1/3", "2/3", 0.0049], ["O", "6i", 0.1679, 0.8321, 0.6794]], "relaxed_in": "r²SCAN+U (U = 2.4 eV on Ni)", "starting_structure": "a calculated one from the Alexandria database"}, "ground_state": {"method": "r²SCAN+U", "program": "dft", "energy_above_hull_meV_per_atom": 31, "magnetic_order": "antiferromagnetic"}, "notes_on_the_results": {"notes": ["In the calculated order, spins are opposed in 2/3 of the Ni–Ni pairs at 5.71 Å and in none at 7.38 Å. The real crystal's pattern can be another.", "It isn't an altermagnet, since a translation takes one spin's atoms to the other's, which makes the two spins' bands the same at every k-point. None of the orders that were searched is one."]}}